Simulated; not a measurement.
{"formula": "CsMnGaF6", "space_group": "Imma", "property": "effective masses", "method": {"name": "r²SCAN+U without spin–orbit coupling or phonons, as the bare bands' conductivity masses, averaged over each edge's carriers at 300 K", "program": "The DFT code and BoltzTraP2 26.3.1"}, "notes": ["A carrier's mass is the harmonic mean over directions.", "The distance to the next band is the least at one k-point, among the states within 0.1 eV of the edge.", "The moments are held in their order, which a real crystal may have lost at 300 K. Another order, even of nearly the same energy, can halve or double a heavy mass.", "Values are capped at 50 mₑ. A heavier mass is only rough, and the interpolation's noise can make it far too light.", "These masses can depend strongly on the U, and with the same U two codes differed by a quarter in one of our tests. Real carriers in such a crystal may hop as small polarons, which are left out.", "Coordinates of k are in the reciprocal axes of the conventional cell.", "The remaining notes are on the crystal's structure and ground state.", "In our tests on five chlorides and bromides, the gap in r²SCAN with a U was up to 1.5 eV too narrow. We have tested no fluoride, whose gap may be several eV too narrow.", "r²SCAN+U can choose the wrong magnetic order, or give one to a crystal that really has none."], "caution": "Some of these results are doubtful; see the notes after them.", "structure": {"cell": {"a": 7.428, "b": 7.467, "c": 10.44}, "sites": [["Cs", "4e", 0, 0.25, 0.6196], ["Mn", "4a", 0, 0, 0], ["Ga", "4c", 0.25, 0.25, 0.25], ["F", "4e", 0, 0.25, 0.2966], ["F", "4e", 0, 0.25, 0.9143], ["F", "16j", 0.214, 0.0715, 0.1266]], "relaxed_in": "r²SCAN+U (U = 1.7 eV on Mn)", "starting_structure": "a calculated one from the Alexandria database"}, "values": {"electron_mass_mₑ": 0.52, "electron_masses_by_direction_mₑ": {"along a": 0.51, "along c": 0.53, "along b": 0.53}, "electron_density_of_states_mass_mₑ": 0.52, "effective_density_of_conduction_states_at_300_K_per_cm3": 9.3e+18, "conduction_bottom_at": "Γ", "distance_to_the_next_conduction_band_of_its_spin_eV": 1.89, "hole_mass_mₑ": "over 50", "hole_masses_by_direction_mₑ": {"along b": 26, "along a": "over 50", "along c": "over 50"}, "hole_density_of_states_mass_mₑ": 21, "effective_density_of_valence_states_at_300_K_per_cm3": 2.5e+21, "valence_top_at": "near k = (0.36, 0.5, 0.5)", "distance_to_the_next_valence_band_of_its_spin_eV": 0.36}, "ground_state": {"method": "r²SCAN+U", "program": "dft", "energy_above_hull_meV_per_atom": 7, "magnetic_order": "antiferromagnetic"}, "notes_on_the_results": {"notes": ["The valence band comes within 0.02 eV of its top at the zone-boundary point k = (0.5, 0.5, 0) too.", "Holes, whose edge lies at a point near k = (0.36, 0.5, 0.5): 25.7 mₑ along b, 76 along a and 180 along c, with a harmonic mean of 52. Their band comes within 0.02 eV of that edge at the zone-boundary point k = (0.5, 0.5, 0). Their density-of-states mass, with all bands and valleys, is 21.4 mₑ. At the edge's own wavevector, the next band of its spin lies 0.49 eV lower. Among the states within 0.1 eV of the edge, that vertical distance falls to about 0.36 eV.", "The remaining notes are on the crystal's structure and ground state.", "The crystal lies 7 meV per atom above another structure of this formula, one built by analogy with a form of CsAgGaF₆, in space group Pnma."], "on_the_method": {"known_error": "We have no test on magnets or on bands as narrow as its holes', whose masses depend strongly on the functional and the U, and whose real carriers often hop as small polarons."}}, "run_times": {"this_property": ["r²SCAN+U single point with band energies, 6 runs (18 atoms, 5×5×5 k-mesh, spin-polarised): from 15 s (bands at 1 k-point) to 97 s (bands at 320 k-points) on 16 vCPUs (Intel Xeon), summing to 4.7 min.", "BoltzTraP2, band interpolation and Boltzmann transport (18 atoms, 6 bands, 263 irreducible k-points): 5 s on 4 vCPUs (AMD EPYC).", "Together these used 76 vCPU-minutes."]}}